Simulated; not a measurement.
{"material": "amorphous SiO₂/largely crystalline HfO₂ with an oxide layer of 50% Gd and 50% La", "family": "dipole layers between amorphous silica and largely crystalline hafnia", "design": {"dopant": "La", "codopant": "Gd", "share": 50}, "added_cations_1e14_per_cm2": {"Gd": 3.63, "La": 3.63}, "method": "Learned potentials made this structure. NEP89 quenched the two films, and PET-MAD relaxed them, and then, with every mass set to 25 u, melted the middle of the stack at 5000 K, held it at 3200 K for 4.5 ps, cooled it to 1400 K in 9 ps and then to 100 K, and relaxed it. r²SCAN in VASP at 420 eV (PAW, Γ point, dipole correction) then relaxed it for up to 12 steps, towards 0.12 eV/Å. Atoms tagged 0 stayed where the potentials put them, and those tagged 2 moved as one body. A threshold shift is the vacuum step of a blank, which is the same stack with a layer of HfO₂, less this stack's. The learned potential is poor for open 4f shells, so it melted Y in place of Gd, and only the DFT relaxation tells the two apart. There Gd is trivalent, with its 4f electrons held in the core, so their levels are left out of the gap. Our DFT code has no PAW file of Eu, Gd or Yb with 4f in the core, so VASP calculated these cells. The undoped ones are our DFT code's.", "check_against_measurements": "This method missed its check: for six elements, differences between mean shifts were 0.32 V off, where 0.25 was allowed and predicting no change gives 0.44. That supports a large change's direction, and not its size. The other quantities are unchecked. Measured with Gd alone, in other stacks: about −0.35 V from a cap of unknown dose, though +0.11 V without the gate's silicon overlayer (Caraveo-Frescas et al., Applied Physics Letters, 2012).", "limits": "There is no silicon channel, gate metal or fixed charge, and the layer was put at the interface by hand. The potentials have no explicit long-range electrostatics. PET-MAD's energies favour large dipoles more than r²SCAN's do, so it probably exaggerates differences between layers. The slab's free faces can set its gap. The melt's height is fixed by an assumed volume for each oxide, which the added thickness mostly repeats.", "note": "This is one small glass. Its step scatters from glass to glass by 0.6 to 1.2 V, depending on the layer, so only the mean of many is a prediction. A state's shares are of its weight inside VASP's PAW spheres, and another division would give other shares.", "zero_of_the_shifts": "The blank only adds HfO₂ to HfO₂, which should shift nothing, yet its vacuum step lies 0.26 ± 0.05 V from that of the stack with no layer, for an unknown cause. So the zero of these shifts is unsure by about that much, and those from the blank were mostly more negative than the measured ones.", "threshold_shift_of_all_cells_V": {"mean": -0.617, "standard_error": 0.077, "cells": 128, "mean_from_the_stack_with_no_layer": -0.352}, "r2SCAN": {"vacuum_step_hafnia_less_silica_eV": -0.992, "slab_gap_eV": 4.46, "highest_filled_state_shares": {"Si": 0.0, "O": 0.92, "Hf": 0.05, "Gd": 0.02, "La": 0.0}, "lowest_empty_state_shares": {"Si": 0.01, "O": 0.16, "Hf": 0.24, "Gd": 0.06, "La": 0.52}, "threshold_shift_V": -0.635, "largest_force_left_eV_per_angstrom": 0.443, "dopants": {"Gd": {"effective_coordination_number": 5.98, "oxygen_bond_angstrom": 2.31, "share_of_its_oxygens_on_Si": 0.05, "share_of_its_oxygens_on_Hf": 1.0}, "La": {"effective_coordination_number": 5.04, "oxygen_bond_angstrom": 2.415, "share_of_its_oxygens_on_Si": 0.59, "share_of_its_oxygens_on_Hf": 0.59}}, "Si_O_Si_bridges": 41, "oxygens_on_one_Si": 14, "O_O_bonds": 0}, "structure_from_the_learned_potentials": {"cell_angstrom": [10.5, 10.5, 30.0], "elements": "Si Si O O Si O O Si O Si Si Si O O O O Si Si O O O O Si O O O O O Si O Si O O O O O Si O Si O Si O O O O O O O O O Si O Si Si Si Si O Si O O O O O Si Si O O O O O O Si O O O O O O Hf O O O O O Hf O O Hf O Hf O O Hf O O O Hf Hf O Hf Hf O O Hf O O O O Hf Hf O Hf Hf Hf O O O O Hf O O O O O O O Hf O Hf Hf O O Hf O O O O Hf Hf Hf O Hf O O Gd O O O O O O La O O Gd O O La Gd La O La Gd O", "tags": "10011110111001011101001010100101101010011100011111101000111000010011101011221221211222222111112112122221121222212121111222111111212221212121112211111111111111111111", "positions_angstrom": [[5.166, 4.566, 11.488], [10.06, 7.42, 6.59], [2.42, 7.739, 7.728], [3.143, 9.454, 12.058], [8.194, 3.82, 14.521], [0.787, 3.538, 9.726], [8.439, 6.007, 10.072], [6.4, 3.985, 7.136], [4.078, 4.359, 10.307], [6.068, 6.399, 16.138], [8.188, 1.192, 12.652], [7.18, 6.887, 6.283], [9.618, 8.591, 7.642], [5.493, 6.697, 14.648], [2.889, 2.609, 8.652], [1.609, 0.948, 10.943], [0.692, 1.164, 12.295], [7.851, 4.527, 9.897], [6.654, 5.325, 6.194], [9.643, 0.635, 12.124], [2.307, 5.9, 5.932], [6.117, 7.909, 5.553], [6.041, 7.054, 13.135], [0.992, 3.598, 7.126], [3.411, 7.954, 10.04], [8.722, 7.001, 5.724], [0.154, 5.197, 11.755], [6.251, 1.048, 8.7], [8.091, 9.01, 8.006], [5.435, 8.53, 12.863], [3.432, 8.661, 8.578], [4.775, 3.572, 12.718], [6.625, 4.304, 14.423], [0.709, 1.144, 8.574], [6.574, 4.212, 10.831], [4.889, 4.062, 7.706], [10.43, 3.78, 11.052], [2.571, 5.163, 8.407], [4.986, 8.916, 6.178], [1.063, 9.159, 10.179], [1.532, 0.116, 9.54], [0.691, 6.753, 14.442], [0.806, 8.001, 5.686], [0.138, 6.085, 7.35], [6.625, 2.439, 6.555], [5.364, 9.985, 10.631], [7.31, 1.092, 11.256], [7.635, 7.08, 12.953], [1.256, 0.538, 13.636], [8.933, 3.462, 10.527], [4.755, 9.804, 12.14], [2.778, 10.134, 8.571], [2.274, 8.434, 11.104], [1.266, 2.675, 8.461], [3.678, 4.028, 8.772], [6.469, 0.862, 7.075], [1.474, 7.544, 12.134], [5.059, 3.734, 14.324], [8.356, 2.692, 13.329], [7.447, 4.266, 8.335], [7.717, 10.283, 7.019], [4.834, 8.659, 7.784], [3.55, 8.438, 5.491], [6.698, 0.206, 10.044], [1.484, 5.181, 7.181], [7.299, 7.582, 7.769], [0.536, 2.819, 12.286], [7.797, 9.551, 9.533], [7.58, 0.32, 13.866], [5.354, 0.035, 6.15], [4.948, 0.565, 13.064], [2.321, 7.546, 6.113], [4.232, 9.948, 15.507], [7.71, 0.857, 20.808], [3.598, 4.319, 24.458], [6.044, 7.813, 24.505], [10.223, 0.875, 20.406], [6.363, 6.061, 22.693], [7.48, 0.813, 22.973], [7.818, 2.662, 18.72], [3.642, 6.058, 22.497], [2.587, 9.686, 18.642], [2.344, 0.787, 20.808], [8.897, 9.561, 22.496], [7.481, 4.312, 22.979], [8.851, 7.814, 24.454], [3.597, 0.814, 24.448], [2.232, 7.81, 22.975], [6.038, 0.809, 24.498], [10.087, 3.712, 17.353], [4.856, 0.831, 20.531], [10.264, 5.996, 17.242], [9.194, 9.409, 20.294], [5.25, 7.428, 17.129], [8.845, 0.815, 24.45], [9.254, 5.045, 14.332], [9.514, 6.797, 15.603], [10.145, 6.061, 24.082], [2.274, 8.116, 16.478], [2.232, 4.312, 22.979], [4.897, 9.559, 24.077], [6.362, 2.563, 22.691], [1.117, 9.562, 22.695], [6.577, 4.35, 18.792], [5.336, 5.584, 19.673], [6.042, 4.308, 24.509], [2.374, 7.879, 20.8], [8.891, 2.566, 22.497], [4.894, 6.06, 24.085], [2.228, 0.813, 22.978], [3.642, 2.569, 22.499], [9.06, 5.922, 20.346], [7.483, 7.811, 22.979], [3.613, 2.448, 20.34], [1.113, 6.061, 22.688], [10.344, 1.695, 17.701], [2.717, 6.092, 18.571], [7.831, 7.793, 20.871], [8.945, 2.497, 20.394], [8.849, 4.319, 24.455], [3.645, 9.559, 22.493], [1.112, 2.562, 22.688], [2.42, 2.344, 18.677], [5.108, 9.563, 18.68], [2.823, 4.306, 20.842], [10.01, 4.162, 19.502], [1.178, 0.74, 19.007], [6.885, 0.43, 16.658], [10.144, 9.56, 24.084], [3.586, 6.216, 20.401], [0.794, 7.809, 24.505], [0.788, 0.813, 24.506], [4.894, 2.562, 24.084], [7.71, 4.247, 20.85], [0.792, 4.309, 24.505], [9.904, 8.779, 15.739], [3.601, 7.812, 24.447], [3.799, 9.571, 20.382], [10.143, 2.562, 24.082], [3.937, 8.95, 17.112], [5.051, 2.953, 18.92], [5.825, 0.571, 14.907], [6.368, 9.56, 22.685], [8.891, 6.063, 22.496], [9.003, 10.374, 16.919], [10.195, 7.538, 20.072], [7.851, 5.966, 18.8], [1.188, 3.887, 16.243], [5.826, 4.966, 16.943], [4.874, 7.89, 20.608], [5.223, 6.063, 12.11], [9.466, 7.179, 11.588], [7.896, 9.551, 18.787], [5.134, 2.374, 15.207], [1.117, 7.605, 18.35], [7.602, 6.839, 16.16], [8.614, 3.32, 16.034], [3.335, 4.188, 17.265], [6.387, 0.875, 18.932], [1.343, 4.716, 13.914], [3.743, 4.505, 14.914], [1.712, 8.886, 14.352], [6.436, 7.734, 19.15], [10.461, 9.612, 18.546]]}, "structure_after_r2SCAN": {"cell_angstrom": [10.5, 10.5, 30.0], "elements": "Si Si O O Si O O Si O Si Si Si O O O O Si Si O O O O Si O O O O O Si O Si O O O O O Si O Si O Si O O O O O O O O O Si O Si Si Si Si O Si O O O O O Si Si O O O O O O Si O O O O O O Hf O O O O O Hf O O Hf O Hf O O Hf O O O Hf Hf O Hf Hf O O Hf O O O O Hf Hf O Hf Hf Hf O O O O Hf O O O O O O O Hf O Hf Hf O O Hf O O O O Hf Hf Hf O Hf O O Gd O O O O O O La O O Gd O O La Gd La O La Gd O", "tags": "10011110111001011101001010100101101010011100011111101000111000010011101011221221211222222111112112122221121222212121111222111111212221212121112211111111111111111111", "positions_angstrom": [[5.163, 4.511, 11.438], [10.06, 7.42, 6.59], [2.42, 7.739, 7.728], [3.099, 9.398, 11.997], [7.924, 3.672, 14.379], [0.804, 3.531, 9.733], [8.217, 5.922, 10.261], [6.4, 3.985, 7.136], [4.074, 4.451, 10.259], [5.65, 6.329, 16.003], [8.092, 1.066, 12.666], [7.18, 6.887, 6.283], [9.618, 8.591, 7.642], [5.228, 6.567, 14.452], [2.889, 2.609, 8.652], [1.519, 0.925, 10.959], [0.619, 1.179, 12.313], [7.76, 4.425, 9.928], [6.654, 5.325, 6.194], [9.598, 0.525, 12.228], [2.307, 5.9, 5.932], [6.117, 7.909, 5.553], [6.007, 7.029, 13.094], [0.992, 3.598, 7.126], [3.431, 7.893, 10.004], [8.722, 7.001, 5.724], [0.051, 5.163, 11.677], [6.251, 1.048, 8.7], [8.091, 9.01, 8.006], [5.467, 8.51, 12.73], [3.432, 8.661, 8.578], [4.52, 3.62, 12.627], [6.365, 4.156, 14.28], [0.709, 1.144, 8.574], [6.499, 3.917, 10.801], [4.889, 4.062, 7.706], [10.366, 3.732, 11.002], [2.571, 5.163, 8.407], [4.986, 8.916, 6.178], [1.065, 9.123, 10.157], [1.516, 0.104, 9.542], [-0.043, 6.923, 13.905], [0.806, 8.001, 5.686], [0.138, 6.085, 7.35], [6.625, 2.439, 6.555], [5.292, 9.904, 10.493], [7.272, 0.933, 11.259], [7.614, 7.118, 13.287], [1.246, 0.631, 13.659], [8.911, 3.372, 10.424], [4.708, 9.749, 12.014], [2.778, 10.134, 8.571], [2.275, 8.348, 11.042], [1.266, 2.675, 8.461], [3.678, 4.028, 8.772], [6.469, 0.862, 7.075], [1.51, 7.402, 12.038], [4.762, 3.689, 14.24], [8.186, 2.617, 13.162], [7.447, 4.266, 8.335], [7.717, 10.283, 7.019], [4.834, 8.659, 7.784], [3.55, 8.438, 5.491], [6.653, 0.144, 10.007], [1.484, 5.181, 7.181], [7.299, 7.582, 7.769], [0.406, 2.813, 12.281], [7.784, 9.518, 9.526], [7.473, 0.273, 13.939], [5.354, 0.035, 6.15], [4.917, 0.569, 12.846], [2.321, 7.546, 6.113], [3.95, 9.858, 15.257], [7.366, 0.756, 20.538], [3.226, 4.193, 24.151], [5.671, 7.687, 24.199], [9.859, 0.788, 20.14], [5.991, 5.935, 22.387], [7.108, 0.687, 22.666], [7.475, 2.546, 18.45], [3.27, 5.932, 22.19], [2.18, 9.571, 18.304], [1.954, 0.654, 20.518], [8.525, 9.435, 22.19], [7.108, 4.186, 22.673], [8.479, 7.688, 24.147], [3.225, 0.688, 24.142], [1.859, 7.684, 22.668], [5.666, 0.683, 24.192], [9.735, 3.718, 17.114], [4.443, 0.662, 20.291], [9.741, 5.944, 16.75], [8.815, 9.325, 19.999], [4.627, 7.213, 16.905], [8.472, 0.689, 24.143], [8.944, 4.92, 14.241], [8.857, 6.891, 15.186], [9.773, 5.935, 23.776], [1.926, 7.98, 16.082], [1.86, 4.186, 22.673], [4.524, 9.433, 23.77], [5.99, 2.437, 22.384], [0.745, 9.436, 22.388], [6.241, 4.225, 18.602], [4.852, 5.435, 19.289], [5.67, 4.182, 24.202], [1.997, 7.786, 20.539], [8.518, 2.44, 22.19], [4.522, 5.934, 23.778], [1.856, 0.687, 22.671], [3.269, 2.443, 22.192], [8.701, 5.844, 20.089], [7.111, 7.685, 22.672], [3.254, 2.302, 20.081], [0.74, 5.935, 22.381], [10.04, 1.699, 17.495], [2.191, 6.014, 18.314], [7.464, 7.669, 20.578], [8.603, 2.382, 20.107], [8.477, 4.193, 24.148], [3.272, 9.433, 22.186], [0.739, 2.436, 22.381], [2.124, 2.2, 18.405], [4.706, 9.433, 18.384], [2.451, 4.174, 20.533], [9.654, 4.101, 19.237], [0.816, 0.653, 18.739], [6.464, 0.335, 16.494], [9.772, 9.435, 23.777], [3.154, 6.113, 20.096], [0.421, 7.683, 24.198], [0.415, 0.687, 24.2], [4.521, 2.436, 23.777], [7.328, 4.128, 20.557], [0.42, 4.183, 24.198], [9.549, 8.74, 15.58], [3.228, 7.686, 24.141], [3.389, 9.41, 20.083], [9.77, 2.436, 23.775], [3.529, 8.867, 16.843], [4.719, 2.822, 18.731], [5.518, 0.534, 14.763], [5.995, 9.434, 22.379], [8.518, 5.937, 22.19], [8.637, 10.468, 16.618], [9.802, 7.449, 19.743], [7.498, 5.814, 18.556], [0.884, 3.878, 16.083], [5.566, 4.851, 16.717], [4.481, 7.747, 20.282], [5.469, 6.02, 11.941], [9.442, 7.137, 11.619], [7.526, 9.469, 18.519], [4.758, 2.305, 15.084], [0.565, 7.507, 17.862], [7.089, 7.009, 16.183], [8.316, 3.056, 15.838], [3.025, 4.128, 17.149], [5.993, 0.768, 18.706], [0.99, 4.839, 13.909], [3.454, 4.497, 14.81], [1.323, 8.876, 14.149], [6.086, 7.62, 18.804], [10.069, 9.579, 18.286]]}, "run_times": ["melt and quench of 2 cells with the learned potential PET-MAD, 64 runs (164 atoms): 2,233 to 5,214 s each on 4 vCPUs (AMD EPYC, Intel Xeon).", "r²SCAN relaxation in VASP, 128 runs (164 atoms): 1,324 to 6,794 s each on 16 vCPUs (AMD EPYC, Intel Xeon).", "HSE06 single point in VASP, 4 runs (164 atoms): 1,535 to 2,508 s each on 16 vCPUs (AMD EPYC)."]}